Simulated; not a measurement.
{"formula": "InAl3P4", "space_group": "P-43m", "property": "a dopant's or impurity's charge states, levels and formation energy", "of": {"defect": "Cr on In's site"}, "series": ["Guests on In's site in InAl3P4 (P-43m)", "Cr on In's site in different crystals"], "results": {"r²SCAN": {"method": {"name": "r²SCAN supercell at one k-point, searched from several starting structures in PBEsol, corrected for its size, and set against HSE06's band edges, with the energies of the states that are stable or nearly so from a larger supercell of 96 atoms", "program": "VASP 6.6.1 for the supercells and the alignment of the band edges, and our DFT code for the host's permittivities, gap in HSE06 and competing phases, with our own scripts for the search, the relaxations and the size correction", "known_error": "As it's run here, against 45 measured levels of 3d metals on a site (19 in Si or Ge), this method was 0.21 eV off on average, or 17% of the gap (101% at worst), and mostly too high, where guessing mid-gap is 24% off. Any that it didn't find in the gap (8) count as at its edge. That missed our pass mark, since it often mistook the change from one guest to another. As it's run here, 30 levels of 3d metals were 0.19 eV from measured ones on average, or 22% of their mean depth, and mostly too high. Any that it didn't find in the gap (1) count as at its edge. The tests of the method as it's run here weren't blind: the calculation, and our rules for which values count, were refined after results on those cases had been seen, though nothing was fitted to them. With earlier builds and no larger supercell, a blind test passed our mark on 28 levels of Ti to Cu, nearly all in tetrahedral semiconductors, whose depths were 0.18 eV from measured ones on average (21% of the mean depth), though both in gaps of over 3.5 eV were 0.8 eV too high. Formation energies were checked only for 8 interstitial 3d metals in Si, and were 0.43 eV (16%) from measured ones on average, and mostly too low.", "formation_energies": "They are VASP's, all lowered by 0.03 eV, which is our DFT code's difference from it on single points at a charge of 0, each with its own elements. That is because VASP's PAW files here are lighter."}, "values": {"host_band_gap_in_HSE06_eV": 2.4, "stable_charges": [1, 0, -1, -2], "transition_levels": [{"charges": "+1/0", "above_valence_band_eV": 0.77, "below_conduction_band_eV": 1.63}, {"charges": "0/-1", "above_valence_band_eV": 1.52, "below_conduction_band_eV": 0.88}, {"charges": "-1/-2", "above_valence_band_eV": 2.25, "below_conduction_band_eV": 0.15}], "formation_energy_with_fermi_level_at_valence_band_top_eV": {"+1": 0.83, "0": 1.6, "-1": 3.12, "-2": 5.37}, "formation_energy_with_fermi_level_in_mid_gap_eV": 1.6, "growth_for_these_energies": {"favours_the_defect": "most", "chemical_potentials_from_elements_at_0_K_eV": {"Cr": -0.4, "In": 0.0}, "in_equilibrium_with": ["the phases into which the crystal would decompose, in its place", "solid InP from the Materials Project", "solid CrP from the Materials Project"]}, "unpaired_electrons": {"+1": 2, "0": 3, "-1": 4, "-2": 5}}, "bader_charges": {"method": "Bader's partition of r²SCAN's density in our DFT code, on VASP's structures and spins, in units of e. They are usually much smaller than formal charges.", "by_the_cell's_charge": {"+1": {"guest": 1.14, "atom_that_it_replaces": 0.95, "nearest_neighbours": [{"element": "P", "count": 4, "mean_charge": -1.77, "in_the_perfect_crystal": -1.89}]}, "0": {"guest": 1.13, "atom_that_it_replaces": 0.95, "nearest_neighbours": [{"element": "P", "count": 4, "mean_charge": -1.92, "in_the_perfect_crystal": -1.89}]}, "−1": {"guest": 1.02, "atom_that_it_replaces": 0.95, "nearest_neighbours": [{"element": "P", "count": 4, "mean_charge": -2.04, "in_the_perfect_crystal": -1.89}]}, "−2": {"guest": 0.83, "atom_that_it_replaces": 0.95, "nearest_neighbours": [{"element": "P", "count": 4, "mean_charge": -2.14, "in_the_perfect_crystal": -1.89}]}}}, "second_code": {"method": "Our DFT code repeated the stable states in r²SCAN as single points on VASP's structures and spins, with its own PAW files and its own energies of the elements. It then searched each for a lower electronic state, with the spin free and the atoms held. The structures, the band edges, any change in a larger supercell and any hydrogen-like estimate are taken from the first calculation, so those aren't checked.", "levels_above_valence_band": {"(+1/0)": {"VASP_eV": 0.77, "dft_eV": 0.79, "difference_as_percent_of_the_gap": 0.7}, "(0/−1)": {"VASP_eV": 1.52, "dft_eV": 1.54, "difference_as_percent_of_the_gap": 0.7}, "(−1/−2)": {"VASP_eV": 2.25, "dft_eV": 2.26, "difference_as_percent_of_the_gap": 0.6}}, "formation_energy_from_the_elements_in_mid_gap": {"VASP_eV": 1.23, "dft_eV": 1.2, "difference_as_percent": -2.6}, "search_by_charge": {"+1": "It found no state more than 0.05 eV lower.", "0": "It found no state more than 0.05 eV lower.", "−1": "It found no state more than 0.05 eV lower.", "−2": "It found no state more than 0.05 eV lower."}}}, "HSE06": {"method": {"name": "HSE06 supercell at one k-point, with the atoms relaxed from where r²SCAN left them after a search in PBEsol, and corrected for its size, with r²SCAN's changes of energy in a larger supercell of 96 atoms", "program": "Our DFT code, after the semilocal runs in VASP 6.6.1, with our own scripts for the search, the relaxations and the size correction", "known_error": "As it's run here, against 45 measured levels of 3d metals on a site (19 in Si or Ge), this method was 0.18 eV off on average, or 16% of the gap (101% at worst), where guessing mid-gap is 24% off. Any that it didn't find in the gap (7) count as at its edge. That missed our pass mark, since it often mistook the change from one guest to another. As it's run here, 30 levels of 3d metals were 0.18 eV from measured ones on average, or 21% of their mean depth. Any that it didn't find in the gap (5) count as at its edge. The tests of the method as it's run here weren't blind: the calculation, and our rules for which values count, were refined after results on those cases had been seen, though nothing was fitted to them."}, "values": {"host_band_gap_eV": 2.4, "stable_charges": [1, 0, -1, -2], "transition_levels": [{"charges": "+1/0", "above_valence_band_eV": 0.45, "below_conduction_band_eV": 1.95}, {"charges": "0/-1", "above_valence_band_eV": 1.24, "below_conduction_band_eV": 1.16}, {"charges": "-1/-2", "above_valence_band_eV": 2.29, "below_conduction_band_eV": 0.11}], "capture_of_a_carrier": {"charge_before": -1, "captures": "hole", "zero_phonon_line_eV": 1.24, "relaxation_energy_eV": 0.22, "mean_phonon_energy_meV": 39, "huang_rhys_factor": 5.5, "classical_barrier_to_nonradiative_capture_eV": 1.21, "emission_peak_if_radiative_eV": 1.02, "emission_width_at_300_K_eV": 0.27}}}, "DD-RSH-CAM": {"method": {"name": "DD-RSH-CAM supercell at one k-point, with the atoms relaxed from where r²SCAN left them after a search in PBEsol, and corrected for its size, with r²SCAN's changes of energy in a larger supercell of 96 atoms", "program": "Our DFT code, after the semilocal runs in VASP 6.6.1, with our own scripts for the search, the relaxations and the size correction", "known_error": "As it's run here, against 42 measured levels of 3d metals on a site (19 in Si or Ge), this method was 0.23 eV off on average, or 19% of the gap (89% at worst), where guessing mid-gap is 24% off. Any that it didn't find in the gap (7) count as at its edge. That missed our pass mark, since it often mistook the change from one guest to another. It gave no value for 3 more. As it's run here, 27 levels of 3d metals were 0.44 eV from measured ones on average, or 51% of their mean depth. We count that as a miss. Any that it didn't find in the gap (7) count as at its edge. It gave no value for 3 more, which may be the harder ones. The tests of the method as it's run here weren't blind: the calculation, and our rules for which values count, were refined after results on those cases had been seen, though nothing was fitted to them."}, "values": {"host_band_gap_eV": 2.55, "stable_charges": [1, 0, -1], "transition_levels": [{"charges": "+1/0", "above_valence_band_eV": 0.24, "below_conduction_band_eV": 2.31}, {"charges": "0/-1", "above_valence_band_eV": 1.05, "below_conduction_band_eV": 1.5}], "capture_of_a_carrier": {"charge_before": 0, "captures": "electron", "zero_phonon_line_eV": 1.5, "relaxation_energy_eV": 0.26, "mean_phonon_energy_meV": 41, "huang_rhys_factor": 6.5, "classical_barrier_to_nonradiative_capture_eV": 1.45, "emission_peak_if_radiative_eV": 1.23, "emission_width_at_300_K_eV": 0.3}}}}, "formation_energy_from_the_elements_in_mid_gap": {"about": "The guest comes from its element at 0 K, and any atom that it replaces returns to its own, so no compound limits their chemical potentials. The Fermi level is in the middle of HSE06's gap, and each method has its own lowest charge there. The elements have r²SCAN's structures and magnetic orders in each method, but for weak moments and moves worth under 0.05 eV, and any change that r²SCAN found in a larger supercell is added in each. Unless it's noted otherwise, the r²SCAN and rev-vdW-DF2 values are VASP's, shifted by our DFT code's difference from it on single points in r²SCAN. The HSE06 value comes from the same code and supercells as its levels, with no dispersion forces. The rev-vdW-DF2 value comes from single points in VASP on r²SCAN's structures and spins, at each charge within 0.5 eV of the lowest in r²SCAN. HSE06's and rev-vdW-DF2's formation energies haven't been checked against measurements. HSE06's value rests on elemental Cr, and a hybrid is poorly suited to a magnetic metal.", "r²SCAN": {"program": "VASP, shifted towards our DFT code", "charge": 0, "energy_eV": 1.2}, "HSE06": {"program": "our DFT code", "charge": 0, "energy_eV": 1.09, "by_charge_with_fermi_level_at_valence_band_top_eV": {"+1": 0.64, "0": 1.09, "−1": 2.33, "−2": 4.62}}, "rev-vdW-DF2": {"program": "VASP, shifted towards our DFT code", "charge": 0, "energy_eV": 1.29}, "agreement": {"on_the_sign": "they agree", "spread_eV": 0.2, "spread_as_percent_of_the_mean_size": 17}}, "explaining_quantities": {"about": "These are for the first supercell, and the charges that came out stable, except those whose energy is only an estimate. Each functional relaxes from the last one's structure, and stops once it's predicted to gain under 8 meV more (16 in r²SCAN, after its first step), so distances may be a few hundredths of an Å off its own minimum, or still the last one's. One k-point can split bonds that should be equal, by as much as 6% for a soft centre in a narrow gap, and so a splitting of that size doesn't show a real distortion. A guest's move off its site may be false too. Orbitals are Kohn–Sham ones at the supercell's one k-point, which misses the band edges, and count from that functional's own valence-band top with no correction for the cell's charge, so they aren't transition levels. The nearest atoms needn't all be bonded.", "host_band_edges_on_r²SCAN's_structure_with_the_mean_potentials_aligned": {"r²SCAN": {"valence_band_top_eV": 0.0, "conduction_band_bottom_eV": 2.06}, "HSE06": {"valence_band_top_eV": -0.28, "conduction_band_bottom_eV": 2.12}}, "host_static_permittivity_in_r²SCAN_principal_values": [10.2, 10.2, 10.2], "r²SCAN": {"moments_and_shares": "within VASP's atomic spheres", "nearest_atoms_of_the_replaced_atom_Å": {"P": [2.52, 2.52, 2.52, 2.52]}, "by_charge": {"+1": {"nearest_atoms_Å": {"P": [2.33, 2.33, 2.34, 2.34]}, "guest_off_its_site_Å": 0.02, "largest_move_of_a_host_atom_Å": 0.2, "the_cell's_moment_μB": 2, "moment_on_the_guest_μB": 2.33, "highest_filled_orbital": {"eV": -0.44, "percent_on_the_guest": 6}, "lowest_empty_orbital": {"eV": 0.74, "percent_on_the_guest": 64}}, "0": {"nearest_atoms_Å": {"P": [2.38, 2.38, 2.38, 2.38]}, "guest_off_its_site_Å": 0.1, "largest_move_of_a_host_atom_Å": 0.2, "the_cell's_moment_μB": 3, "moment_on_the_guest_μB": 2.77, "highest_filled_orbital": {"eV": 0.51, "percent_on_the_guest": 60}, "lowest_empty_orbital": {"eV": 1.16, "percent_on_the_guest": 68}}, "-1": {"nearest_atoms_Å": {"P": [2.41, 2.42, 2.42, 2.42]}, "guest_off_its_site_Å": 0.0, "largest_move_of_a_host_atom_Å": 0.13, "the_cell's_moment_μB": 4, "moment_on_the_guest_μB": 3.18, "highest_filled_orbital": {"eV": 1.09, "percent_on_the_guest": 71}, "lowest_empty_orbital": {"eV": 1.61, "percent_on_the_guest": 74}}, "-2": {"nearest_atoms_Å": {"P": [2.43, 2.43, 2.43, 2.43]}, "guest_off_its_site_Å": 0.0, "largest_move_of_a_host_atom_Å": 0.09, "the_cell's_moment_μB": 5, "moment_on_the_guest_μB": 3.47, "highest_filled_orbital": {"eV": 1.7, "percent_on_the_guest": 79}, "lowest_empty_orbital": {"eV": 2.58, "percent_on_the_guest": 2}}}}, "HSE06": {"moments_and_shares": "Hirshfeld's and Voronoi's, in our DFT code", "nearest_atoms_of_the_replaced_atom_Å": {"P": [2.52, 2.52, 2.52, 2.52]}, "by_charge": {"+1": {"nearest_atoms_Å": {"P": [2.34, 2.35, 2.35, 2.35]}, "guest_off_its_site_Å": 0.02, "largest_move_of_a_host_atom_Å": 0.19, "the_cell's_moment_μB": 2, "moment_on_the_guest_μB": 2.74, "highest_filled_orbital": {"eV": -0.49, "percent_on_the_guest": 1}, "lowest_empty_orbital": {"eV": 1.1, "percent_on_the_guest": 40}}, "0": {"nearest_atoms_Å": {"P": [2.39, 2.39, 2.39, 2.39]}, "guest_off_its_site_Å": 0.09, "largest_move_of_a_host_atom_Å": 0.18, "the_cell's_moment_μB": 3, "moment_on_the_guest_μB": 3.12, "highest_filled_orbital": {"eV": 0.12, "percent_on_the_guest": 26}, "lowest_empty_orbital": {"eV": 1.6, "percent_on_the_guest": 47}}, "-1": {"nearest_atoms_Å": {"P": [2.43, 2.43, 2.44, 2.44]}, "guest_off_its_site_Å": 0.0, "largest_move_of_a_host_atom_Å": 0.11, "the_cell's_moment_μB": 4, "moment_on_the_guest_μB": 3.6, "highest_filled_orbital": {"eV": 0.64, "percent_on_the_guest": 38}, "lowest_empty_orbital": {"eV": 2.36, "percent_on_the_guest": 53}}, "-2": {"nearest_atoms_Å": {"P": [2.44, 2.44, 2.45, 2.45]}, "guest_off_its_site_Å": 0.0, "largest_move_of_a_host_atom_Å": 0.08, "the_cell's_moment_μB": 5, "moment_on_the_guest_μB": 4.07, "highest_filled_orbital": {"eV": 1.5, "percent_on_the_guest": 53}, "lowest_empty_orbital": {"eV": 2.95, "percent_on_the_guest": 1}}}}, "DD-RSH-CAM": {"moments_and_shares": "Hirshfeld's and Voronoi's, in our DFT code", "nearest_atoms_of_the_replaced_atom_Å": {"P": [2.52, 2.52, 2.52, 2.52]}, "by_charge": {"+1": {"nearest_atoms_Å": {"P": [2.4, 2.4, 2.4, 2.4]}, "guest_off_its_site_Å": 0.02, "largest_move_of_a_host_atom_Å": 0.15, "the_cell's_moment_μB": 2, "moment_on_the_guest_μB": 3.25, "highest_filled_orbital": {"eV": -0.49, "percent_on_the_guest": 0}, "lowest_empty_orbital": {"eV": 1.11, "percent_on_the_guest": 32}}, "0": {"nearest_atoms_Å": {"P": [2.41, 2.41, 2.41, 2.41]}, "guest_off_its_site_Å": 0.11, "largest_move_of_a_host_atom_Å": 0.18, "the_cell's_moment_μB": 3, "moment_on_the_guest_μB": 3.27, "highest_filled_orbital": {"eV": -0.14, "percent_on_the_guest": 14}, "lowest_empty_orbital": {"eV": 1.88, "percent_on_the_guest": 47}}, "-1": {"nearest_atoms_Å": {"P": [2.46, 2.47, 2.47, 2.47]}, "guest_off_its_site_Å": 0.0, "largest_move_of_a_host_atom_Å": 0.09, "the_cell's_moment_μB": 4, "moment_on_the_guest_μB": 3.7, "highest_filled_orbital": {"eV": 0.29, "percent_on_the_guest": 22}, "lowest_empty_orbital": {"eV": 3.02, "percent_on_the_guest": 36}}}}}, "structure": {"host": {"relaxed_in": "r²SCAN", "relaxed_by": "our DFT code", "cell": {"a": 5.579}, "sites": [["In", "1a", 0, 0, 0], ["Al", "3c", 0, 0.5, 0.5], ["P", "4e", 0.261, 0.261, 0.261]], "starting_structure": "an ordered model of a disordered alloy, made by putting other elements into a structure from the Materials Project or the Crystallography Open Database and relaxing it with the learned potential PET-OMat"}, "defect_in_r²SCAN": {"supercell_vectors_Å": [[-5.579, -5.579, 5.579], [-5.579, 5.579, 5.579], [-5.579, 0.0, -11.159]], "the_16_nearest_atoms_from_the_guest_by_charge_Å": {"+1": [["P", 1.35, 1.35, 1.34], ["P", -1.35, 1.34, -1.35], ["P", 1.36, -1.34, -1.35], ["P", -1.36, -1.35, 1.35], ["Al", 0.04, -2.77, 2.76], ["Al", -0.04, -2.77, -2.77], ["Al", 2.77, -2.77, 0.04], ["Al", -0.03, 2.77, 2.78], ["Al", -2.77, -2.78, -0.04], ["Al", 2.78, -0.04, 2.77], ["Al", -2.78, 2.77, 0.04], ["Al", 0.03, 2.77, -2.79], ["Al", -2.78, -0.04, -2.78], ["Al", 2.78, 2.77, -0.05], ["Al", -2.77, 0.04, 2.79], ["Al", 2.78, 0.04, -2.79]], "0": [["P", -1.45, -1.22, 1.42], ["P", 1.45, -1.24, -1.42], ["P", 1.35, 1.44, 1.33], ["P", -1.37, 1.44, -1.32], ["Al", -0.01, -2.63, -2.75], ["Al", 0.01, -2.63, 2.76], ["Al", -2.79, -2.64, 0.01], ["Al", 2.79, -2.65, 0.0], ["Al", -2.78, 0.09, -2.74], ["Al", 2.77, 0.09, 2.75], ["Al", 0.0, 2.84, -2.74], ["Al", -0.01, 2.84, 2.75], ["Al", 2.77, 2.85, -0.02], ["Al", 2.82, 0.12, -2.81], ["Al", -2.78, 2.86, 0.03], ["Al", -2.82, 0.12, 2.82]], "-1": [["P", -1.42, -1.33, 1.42], ["P", 1.42, -1.33, -1.42], ["P", -1.42, 1.33, -1.42], ["P", 1.42, 1.34, 1.42], ["Al", -2.75, 2.73, -0.01], ["Al", 2.75, 2.72, 0.01], ["Al", 0.01, 2.73, 2.75], ["Al", -0.01, 2.72, -2.76], ["Al", -0.02, -2.73, 2.76], ["Al", -2.76, -2.73, 0.02], ["Al", 2.76, -2.73, -0.02], ["Al", 0.02, -2.73, -2.76], ["Al", 2.79, 0.01, 2.79], ["Al", -2.79, 0.01, -2.8], ["Al", -2.81, -0.01, 2.8], ["Al", 2.81, -0.02, -2.8]], "-2": [["P", -1.4, -1.41, 1.4], ["P", 1.4, -1.41, -1.4], ["P", 1.41, 1.4, 1.4], ["P", -1.4, 1.4, -1.41], ["Al", 0.02, 2.75, 2.74], ["Al", -2.74, 2.75, -0.02], ["Al", -0.02, 2.75, -2.75], ["Al", -2.75, 0.03, -2.75], ["Al", 2.75, 2.75, 0.02], ["Al", 2.75, 0.03, 2.75], ["Al", -2.75, -0.04, 2.75], ["Al", 2.75, -0.04, -2.75], ["Al", -2.75, -2.77, 0.04], ["Al", 2.75, -2.77, -0.04], ["Al", -0.04, -2.77, 2.76], ["Al", 0.04, -2.77, -2.76]]}}}, "notes": {"on all the methods": ["Charges from +3 to −3 were calculated, in a supercell of 48 atoms whose images lie 9.7 Å apart. There, at one mean-value k-point, away from Γ, VASP relaxed 52 defect structures with PBEsol, and then, with r²SCAN, the best at each charge that the defect held. A relaxation stops, often at its first step in the second functional, once it is predicted to gain under 4 meV more in the first or 8 meV in the second (16 after its first step), and that gain is counted. One that runs out of steps may have up to 50 meV left. The size correction (after Kumagai and Oba) uses a static permittivity of 10.2. Of the structures in PBEsol, 16 began from random distortions, at charges of +1, 0, −1 and −2. Where PBEsol left other forms near the best there, the lowest few were relaxed in r²SCAN too. That stage found no clearly lower state that is counted.", "Only the nearest neighbours are listed, so longer bonds may be left out.", "Every value leaves out spin–orbit coupling, which in r²SCAN narrows the host's gap by 0.04 eV (2%).", "The host was relaxed with its symmetry kept. On a coarser k-mesh that both codes took, VASP's gap with the supercell's PAW files differs from our DFT code's in HSE06 by +0.001 eV (+0.1%), and in DD-RSH-CAM by +0.004 eV (+0.1%).", "DD-RSH-CAM's share of exact exchange comes from the electronic permittivity in r²SCAN, and wasn't made self-consistent. Fitted to the screening in the random-phase approximation on r²SCAN's bands, its inverse range is 1.23 Å⁻¹.", "The search can still miss a lower structure. In 91 settled defects of a random sample, twelve further random starting structures at each charge that they held lowered the least energy at some Fermi level by over 0.1 eV in 11, in r²SCAN's first supercell. The median of those falls was 0.4 eV (17% of the gap), and the largest 1.9 eV. Counting unstable charges too, 27 of 424 states fell by over 0.1 eV. This record's values include no such further random structures.", "To scale any error here, 0.1 eV is 4.2% of this crystal's gap in HSE06. The tests and other runs of ours that the methods' notes cite mostly used earlier builds of the programs."], "on r²SCAN": ["Aligned by the mean electrostatic potential, HSE06's valence-band top lies 0.28 eV below r²SCAN's, and its conduction-band bottom 0.06 eV above r²SCAN's, whose gap is 2.06 eV with the supercell's settings. Unless it is said below, a deep level stays put while those edges move, so its depth changes by that edge's shift.", "With r²SCAN, VASP also relaxed the states that are stable or nearly so in a larger supercell, of 96 atoms whose images lie 13.7 Å apart, and corrected them likewise. That changed their energies by −0.07 eV at +1, −0.03 eV at 0, −0.01 eV at −1 and −0.10 eV at −2. The results include those changes, while the structures and the relaxation that follows a capture are the first cell's. Any other charge takes the change of the nearest one that was repeated. Counting from the valence-band top, the first cell alone gave (+1/0) at 0.73 eV; (0/−1) at 1.50 eV; (−1/−2) at 2.33 eV.", "At a charge of +1, with two unpaired electrons and 83% of the atoms' spin on one Cr, it has 4 P at 2.34 Å, where In had 4 P at 2.52 Å. At a charge of 0, with three unpaired electrons and 89% of the atoms' spin on one Cr, it has 4 P at 2.38 Å, where In had 4 P at 2.52 Å. At a charge of −1, with four unpaired electrons and 92% of the atoms' spin on one Cr, it has 4 P at 2.42 Å, where In had 4 P at 2.52 Å. At a charge of −2, with five unpaired electrons and 91% of the atoms' spin on one Cr, it has 4 P at 2.43 Å, where In had 4 P at 2.52 Å.", "These energies put the crystal 12 meV per atom above its competing phases of other formulas, which is within the functional's error, so it is taken as level with them, which narrows the chemical potentials' range or fixes them.", "Of that relaxation, 0.05 eV is the correction for the cell's size, mostly for the ions' polarisation beyond it. The motion and its forces are only those within the cell. By the forces that set off that motion, the phonons' mean energy is 37 meV, and so the Huang–Rhys factor is 5.1. That makes the band 0.20 eV wide at half its height in the cold, and 0.25 eV at 300 K. The two states' parabolas cross 2.4 eV up, which is the classical barrier to capture without light. Any error in HSE06's gap passes into these energies. Stiff modes rule the phonons' mean energy, so the Huang–Rhys factor is a lower bound. This isn't the light of a transition within Cr's own d or f shells, which wasn't calculated. In our tests of an earlier version of this method in GaN, emission peaks were 0.15 to 0.9 eV too low, or 4 to 26% of its gap.", "Where Cr has a partly filled d or f shell, its levels are less sure, since r²SCAN misplaces such a shell. That near the conduction-band bottom, and at so high a charge, (−1/−2) may not lie in the gap at all, given the error of the correction for the cell's size.", "With the Fermi level at the valence-band top, the formation energy is 2.61 eV at a charge of +3. By these runs that charge is never stable, and in a larger cell the defect may not keep it.", "No formation energy is given at a charge of −3, where the spin that lay lowest in PBEsol had some of its charge in a band, so that the one that was kept may be an excited state.", "HSE06 often makes so wide a gap too narrow, by a few tenths of an eV or, in the widest, by over 2 eV, so levels may lie further from one edge or both than is given, and one just inside the true gap may be missed. The edges' error also passes into the formation energies of charged states, and of those with a shallow or localised carrier.", "The chemical potentials rest on energies at 0 K in r²SCAN, by our DFT code, of the elements, the host and any competing phases, each relaxed within its symmetry and searched for lower magnetic states in small cells. Those phases were picked from lists of known and predicted crystals by earlier calculations and learned potentials' estimates, so one may have been missed. Unmeasured cells that seem to be only the host with a little of the guest weren't counted.", "The formation energy depends only on the difference between the two chemical potentials, and other pairs may give the same."], "on HSE06": ["Our DFT code then relaxed the perfect cell and eight of the defect's structures in HSE06, on the same lattice. The perfect cell's atoms moved by up to 0.01 Å, which gained 0.00 eV, and the defect's structures were given the same moves beforehand. The valence-band top and the gap of 2.40 eV are HSE06's by our DFT code for the crystal's own cell, whose atoms were relaxed likewise, but on a k-mesh and with its symmetry kept. That hardly changed the gap.", "At each structure's end our DFT code searched for a lower electronic state, with the net spin free. The atoms were held in that search, so it can miss a state that is lower only once they have moved. At a charge of +3 it found a state 0.38 eV lower, with a net moment of 0.0 μB, which isn't counted, since a carrier is in a band or a wide orbital there, which gains too much by exchange with itself in so small a cell. At a charge of −3 it found a state 2.38 eV lower, with a net moment of 4.0 μB, which isn't counted, since a carrier is in a band or a wide orbital there, which gains too much by exchange with itself in so small a cell.", "With r²SCAN, VASP also relaxed the states that are stable or nearly so in a larger supercell, of 96 atoms whose images lie 13.7 Å apart, and corrected them likewise. That changed their energies by −0.07 eV at +1, −0.03 eV at 0, −0.01 eV at −1 and −0.10 eV at −2. HSE06 wasn't run in that cell, and its energies at those charges are given the same changes. Any other charge takes the change of the nearest one that was repeated.", "As the Fermi level rises through the gap, the defect's charge goes from +1 to 0, then −1, then −2. (+1/0) lies 0.45 eV above the valence-band top and 1.95 eV below the conduction-band bottom. (0/−1) lies 1.24 eV above the valence-band top and 1.16 eV below the conduction-band bottom. (−1/−2) lies 2.29 eV above the valence-band top and 0.11 eV below the conduction-band bottom.", "At a charge of 0, with three unpaired electrons and 91% of the atoms' spin on one Cr, it has 4 P at 2.39 Å, where In had 4 P at 2.52 Å. At a charge of −1, with four unpaired electrons and 90% of the atoms' spin on one Cr, it has 4 P at 2.43 Å, where In had 4 P at 2.52 Å. At a charge of −2, with five unpaired electrons and 81% of the atoms' spin on one Cr, it has 4 P at 2.44 Å, where In had 4 P at 2.52 Å.", "The defect's own relaxation in HSE06 gained 0.03 eV at +3, 0.01 eV at +1, 0.01 eV at 0, 0.02 eV at −1, 0.01 eV at −2 and 0.05 eV at −3.", "At a charge of −1 the defect can capture a hole from the valence-band top, which frees 1.24 eV. The atoms then move, by 1.7 amu^½ Å in mass-weighted distance, and give 0.22 eV to phonons, so the emission peaks at 1.02 eV. Of that relaxation, 0.05 eV is the correction for the cell's size, mostly for the ions' polarisation beyond it. The motion and its forces are only those within the cell. By the forces that set off that motion, the phonons' mean energy is 39 meV, and so the Huang–Rhys factor is 5.5. That makes the band 0.22 eV wide at half its height in the cold, and 0.27 eV at 300 K. The two states' parabolas cross 1.2 eV up, which is the classical barrier to capture without light. Any error in HSE06's gap passes into these energies. Stiff modes rule the phonons' mean energy, so the Huang–Rhys factor is a lower bound. This isn't the light of a transition within Cr's own d or f shells, which wasn't calculated. This hybrid's light, as it's calculated here, wasn't checked against measurement.", "Where Cr has a partly filled d or f shell, its levels are less sure, since its starting structures and spins come from semilocal functionals, and a hybrid too can misplace such a shell. That near the conduction-band bottom, and at so high a charge, (−1/−2) may not lie in the gap at all, given the error of the correction for the cell's size.", "HSE06 often makes so wide a gap too narrow, by a few tenths of an eV or, in the widest, by over 2 eV, so levels may lie further from one edge or both than is given, and one just inside the true gap may be missed."], "on DD-RSH-CAM": ["Our DFT code then relaxed the perfect cell and eight of the defect's structures in DD-RSH-CAM, on the same lattice. The perfect cell's atoms hardly moved. The valence-band top and the gap of 2.55 eV are DD-RSH-CAM's by our DFT code for the crystal's own cell, whose atoms were relaxed likewise, but on a k-mesh and with its symmetry kept. That hardly changed the gap. DD-RSH-CAM's share of exact exchange falls from 100% at short range to 13% at long range, which is the inverse of the crystal's electronic permittivity, and is half way between at 0.4 Å.", "At each structure's end our DFT code searched for a lower electronic state, with the net spin free. The atoms were held in that search, so it can miss a state that is lower only once they have moved. At a charge of +3 it found a state 1.49 eV lower, with a net moment of 0.0 μB, which isn't counted, since a carrier is in a band or a wide orbital there, which gains too much by exchange with itself in so small a cell.", "With r²SCAN, VASP also relaxed the states that are stable or nearly so in a larger supercell, of 96 atoms whose images lie 13.7 Å apart, and corrected them likewise. That changed their energies by −0.07 eV at +1, −0.03 eV at 0, −0.01 eV at −1 and −0.10 eV at −2. DD-RSH-CAM wasn't run in that cell, and its energies at those charges are given the same changes. Any other charge takes the change of the nearest one that was repeated.", "As the Fermi level rises through the gap, the defect's charge goes from +1 to 0, then −1. (+1/0) lies 0.24 eV above the valence-band top and 2.31 eV below the conduction-band bottom. (0/−1) lies 1.05 eV above the valence-band top and 1.50 eV below the conduction-band bottom.", "That puts (+1/0) 1.63 eV, (0/−1) 0.88 eV and (−1/−2) 0.15 eV below HSE06's conduction-band bottom.", "At a charge of +1, with two unpaired electrons and 72% of the atoms' spin on one Cr, it has 4 P at 2.40 Å, where In had 4 P at 2.52 Å. At a charge of 0, with three unpaired electrons and 90% of the atoms' spin on one Cr, it has 4 P at 2.41 Å, where In had 4 P at 2.52 Å. At a charge of −1, with four unpaired electrons and 93% of the atoms' spin on one Cr, it has 4 P at 2.47 Å, where In had 4 P at 2.52 Å.", "In DD-RSH-CAM some of the charge is in a band at a charge of −3, so that state is left out.", "The defect's own relaxation in DD-RSH-CAM gained 0.04 eV at +3, 0.06 eV at +1, 0.03 eV at 0, 0.06 eV at −1 and 0.02 eV at −2.", "At a charge of 0 the defect can capture an electron from the conduction-band bottom, which frees 1.50 eV. The atoms then move, by 1.9 amu^½ Å in mass-weighted distance, and give 0.26 eV to phonons, so the emission peaks at 1.23 eV. Of that relaxation, 0.06 eV is the correction for the cell's size, mostly for the ions' polarisation beyond it. The motion and its forces are only those within the cell. By the forces that set off that motion, the phonons' mean energy is 41 meV, and so the Huang–Rhys factor is 6.5. That makes the band 0.24 eV wide at half its height in the cold, and 0.30 eV at 300 K. The two states' parabolas cross 1.4 eV up, which is the classical barrier to capture without light. Any error in DD-RSH-CAM's gap passes into these energies. Stiff modes rule the phonons' mean energy, so the Huang–Rhys factor is a lower bound. This isn't the light of a transition within Cr's own d or f shells, which wasn't calculated. This hybrid's light, as it's calculated here, wasn't checked against measurement.", "Where Cr has a partly filled d or f shell, its levels are less sure, since its starting structures and spins come from semilocal functionals, and a hybrid too can misplace such a shell."]}, "run_times": ["HSE06 single point, with a search for lower states, in our DFT code, 2 runs (48 atoms): 119 to 217 s each on 8 vCPUs (AMD EPYC, Intel Xeon).", "HSE06 relaxation, with a search for lower states, in our DFT code, 9 runs (48 atoms): 158 to 1,101 s each on 8 vCPUs (AMD EPYC, Intel Xeon).", "HSE06 band edges of the host in our DFT code, 2 runs (8 atoms): 9 to 11 s each on 16 vCPUs (AMD EPYC).", "HSE06 relaxation of the host's own cell in our DFT code (8 atoms): 13 s on 8 vCPUs (AMD EPYC).", "DD-RSH-CAM single point, with a search for lower states, in our DFT code, 2 runs (48 atoms): 401 to 1,540 s each on 8 vCPUs (Intel Xeon).", "DD-RSH-CAM relaxation, with a search for lower states, in our DFT code, 9 runs (48 atoms): 294 to 2,176 s each on 8 vCPUs (AMD EPYC, Intel Xeon).", "DD-RSH-CAM band edges of the host in our DFT code, 2 runs (8 atoms): 11 to 13 s each on 16 vCPUs (AMD EPYC).", "DD-RSH-CAM relaxation of the host's own cell in our DFT code (8 atoms): 36 s on 8 vCPUs (Intel Xeon).", "HSE06 single point of a reference in our DFT code, 2 runs (1 to 2 atoms): 20 to 29 s each on 8 vCPUs (AMD EPYC).", "r²SCAN single point, with a search for lower states, in our DFT code, 5 runs (48 atoms): 53 to 116 s each on 8 vCPUs (AMD EPYC, Intel Xeon).", "r²SCAN single point of a reference in our DFT code, 2 runs (1 to 2 atoms): 8 to 11 s each on 8 vCPUs (AMD EPYC, Intel Xeon)."]}